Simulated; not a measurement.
{"formula": "Hf3Zr3Pt4", "space_group": "Pm", "property": "electric field gradients and quadrupole couplings", "method": {"name": "r²SCAN", "program": "dft", "known_error": "These runs use's own PAW data, which differ from the ground state's."}, "notes": ["The gradients are for atoms at rest. Vzz is the tensor's principal value of largest size. A coupling is the size of eQVzz/h, for the isotope's tabulated quadrupole moment Q (Stone, IAEA, INDC(NDS)-0833, 2021). A site's number counts its element's sites in the structure's order.", "Spin–orbit coupling is left out, which can move the gradients at and beside Hf and Pt. In our tests it moved some heavy elements' by next to nothing, and Bi's in Bi₂Se₃ by over half."], "caution": "The crystal's structure or ground state is in some doubt; see the notes after the results.", "values": {"sites": {"Hf1": {"Vzz_1e21_V_per_m2": 23.0, "asymmetry": 0.41, "isotope": "177Hf", "quadrupole_coupling_size_MHz": 1873, "highest_NQR_line_MHz": 394}, "Hf2": {"Vzz_1e21_V_per_m2": 23.9, "asymmetry": 0.59, "isotope": "177Hf", "quadrupole_coupling_size_MHz": 1944, "highest_NQR_line_MHz": 401}, "Hf3": {"Vzz_1e21_V_per_m2": 18.8, "asymmetry": 0.6, "isotope": "177Hf", "quadrupole_coupling_size_MHz": 1535, "highest_NQR_line_MHz": 316}, "Zr1": {"Vzz_1e21_V_per_m2": 6.33, "asymmetry": 0.55, "isotope": "91Zr", "quadrupole_coupling_size_MHz": 26.9, "highest_NQR_line_MHz": 7.68}, "Zr2": {"Vzz_1e21_V_per_m2": 6.72, "asymmetry": 0.57, "isotope": "91Zr", "quadrupole_coupling_size_MHz": 28.6, "highest_NQR_line_MHz": 8.12}, "Zr3": {"Vzz_1e21_V_per_m2": 6.85, "asymmetry": 0.64, "isotope": "91Zr", "quadrupole_coupling_size_MHz": 29.1, "highest_NQR_line_MHz": 8.19}, "Pt1": {"Vzz_1e21_V_per_m2": 32.4, "asymmetry": 0.15, "Vzz_axis": "towards a neighbouring Hf"}, "Pt2": {"Vzz_1e21_V_per_m2": 35.9, "asymmetry": 0.18, "Vzz_axis": "towards a neighbouring Hf"}, "Pt3": {"Vzz_1e21_V_per_m2": 38.2, "asymmetry": 0.14, "Vzz_axis": "towards a neighbouring Hf"}, "Pt4": {"Vzz_1e21_V_per_m2": 31.2, "asymmetry": 0.23, "Vzz_axis": "towards a neighbouring Hf"}}}, "structure": {"cell": {"a": 6.584, "b": 4.192, "c": 7.242, "beta": 91.22}, "sites": [["Hf", "1a", 0, 0, 0], ["Hf", "1a", 0.494, 0, 0.5001], ["Hf", "1b", 0.6686, 0.5, 0.1696], ["Zr", "1b", 0.1656, 0.5, 0.3266], ["Zr", "1b", 0.3254, 0.5, 0.8269], ["Zr", "1b", 0.8239, 0.5, 0.6692], ["Pt", "1a", 0.1256, 0, 0.6418], ["Pt", "1a", 0.3743, 0, 0.1432], ["Pt", "1a", 0.6297, 0, 0.8574], ["Pt", "1a", 0.8589, 0, 0.3524]], "relaxed_in": "r²SCAN", "starting_structure": "a calculated one from the Alexandria database"}, "ground_state": {"method": "r²SCAN", "program": "dft", "energy_above_hull_meV_per_atom": 101, "magnetic_order": "none"}, "notes_on_the_results": {"notes": ["By Löwdin's projections in the DFT code, Pt1's d orbitals hold 8.86 electrons, and dxy + dx²−y² − (dxz + dyz)/2 − dz² is 0.00, with z along the axis of Vzz; Pt2's d orbitals hold 8.85 electrons, and dxy + dx²−y² − (dxz + dyz)/2 − dz² is 0.00, with z along the axis of Vzz; Pt3's d orbitals hold 8.86 electrons, and dxy + dx²−y² − (dxz + dyz)/2 − dz² is 0.00, with z along the axis of Vzz. These counts move charge from anions to cations, so they compare only between sites with like neighbours, and to about 0.03 electron. A positive imbalance makes Vzz more positive, but uneven p orbitals, which aren't counted, often outweigh it.", "The gradient at Pt1, Pt2, Pt3 and Pt4 is what is left of large parts that cancel.", "At Hf1, Hf2, Hf3, Zr1, Zr2 and Zr3, a coarser mesh of k-points may change the gradient by up to a quarter, or by 0.04 × 10²¹ V/m² where it is small.", "We haven't compared a gradient at Pt1, Pt2, Pt3 and Pt4 with measurement, so the known error doesn't cover it.", "The remaining notes are on the crystal's structure and ground state.", "Started from a learned potential's guess instead, DFT relaxes the crystal into another form, with space group Pm and 19.66 Å³ per atom, which is 32 meV per atom lower, and which the energy above the hull doesn't count."]}, "run_times": {"this_property": ["r²SCAN single point with electric field gradients (10 atoms, 2,016 k-points): 2.1 min on 16 vCPUs (Intel Xeon).", "r²SCAN single point with electric field gradients on a coarser k-mesh as a check (10 atoms, 924 k-points): 2.0 min on 16 vCPUs (Intel Xeon).", "r²SCAN single point (10 atoms, 450 k-points): 48 s on 16 vCPUs (Intel Xeon).", "Together these used 78 vCPU-minutes."]}}